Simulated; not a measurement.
{"material": "amorphous Hf₀.₇Ga₀.₃O₁.₈₅ on 4H-SiC", "family": "amorphous insulators on GaN and silicon carbide", "design": {"channel": "4H-SiC", "host": "Hf", "guest": "Ga", "share": 0.3, "nitrogen": 0}, "what": "one cell of amorphous Hf₀.₇Ga₀.₃O₁.₈₅", "formula": "Ga12Hf28O74", "method": "Quenched from the melt with the learned potential PET-MAD, which also gave the vibrations, and relaxed with its cell in r²SCAN (our DFT code). The gap with vibrations is from one snapshot, so its difference from the gap at rest is noisy. A gap is at Γ. It passes over one filled level for every 20 anions, and up to as many empty ones that are spread over fewer than ten atoms. The optical permittivity is from r²SCAN in VASP.", "check_against_measurements": {"summary": "Barriers for holes were compared with 18 photoemission values from three groups, mostly of simple oxides on GaN. A change of insulator within one group's values was 0.63 eV off, against 1.03 eV for predicting no change, but among the metal oxides alone it was hardly better than predicting no change. Barriers for electrons failed the same check (1.6 eV off, no better than no change), and oxynitrides, the interface's own dipole and the other properties are unchecked.", "properties": {"barrier for holes": {"bar": "missed, with an error in a change of 0.63 eV, where 0.5 was allowed and predicting no change gives 1.03", "least_change_taken_as_resolved": "0.65 eV"}}, "failed": {"barrier for electrons": "an error in a change of 1.63 eV, against a bar of 0.50 and 1.60 for predicting no change"}}, "known_limit": "Against 12 measured cases on GaN and SiC, ten of this method's conduction edges were within about 0.8 eV, as often high as low. MgO's was about 3 eV too low, and that of an oxide of Al and Ti 1.5 eV too high. So a change in the barrier for electrons between insulators was no better than predicting none.", "caveats": ["By our own rule, a cell is partly crystallised if its cations' strongest Bragg peak is over half a perfect crystal's. Glassy ones have 0.15 to 0.4 of it, and some lie between.", "The hybrid's gaps of these glasses can miss those of real films by about 2 eV either way. Silica's is 9.9 eV against a measured 8.9 (Afanas'ev and Stesmans, 2000), and MgO's barriers on GaN are 2.3 eV for holes and 0.1 for electrons, against a measured 1.2 and 2.8 (Supardan and colleagues, 2019)."], "quench_ps": 13.8, "partly_crystallised": false, "density_g_cm3": 8.077, "optical_permittivity_zz": 3.967, "gap_ev": {"r2scan": 4.23, "hse06": 5.325, "dielectric_dependent_pbe0": 6.093, "dielectric_dependent_pbe0_with_vibrations": 5.817}, "cations": {"Ga": {"anions_around": 4.5, "median_bond_angstrom": 1.881}, "Hf": {"anions_around": 6.643, "median_bond_angstrom": 2.122}}, "largest_force_left_ev_angstrom": 0.012, "structure_from_learned_potential": {"lattice_angstrom": [[11.301, 0.0, 0.0], [0.0, 11.301, 0.0], [0.0, 0.0, 11.301]], "sites_fractional": [["O", 0.4992, 0.6695, 0.6269], ["O", 0.7204, 0.9938, 0.0623], ["O", 0.3344, 0.1554, 0.7007], ["Hf", 0.6797, 0.6064, 0.5754], ["O", 0.0799, 0.8881, 0.987], ["Hf", 0.1933, 0.1243, 0.5872], ["Hf", 0.9659, 0.0413, 0.284], ["O", 0.2613, 0.7226, 0.5989], ["Hf", 0.485, 0.1032, 0.5854], ["O", 0.8704, 0.8318, 0.9114], ["O", 0.3719, 0.502, 0.4633], ["O", 0.4837, 0.3682, 0.2609], ["O", 0.6256, 0.5711, 0.4046], ["O", 0.2742, 0.2779, 0.3173], ["O", 0.7048, 0.3624, 0.3458], ["Hf", 0.7916, 0.523, 0.3212], ["Ga", 0.384, 0.665, 0.5022], ["Hf", 0.9681, 0.551, 0.6318], ["O", 0.9853, 0.7389, 0.5435], ["Hf", 0.198, 0.4282, 0.4279], ["O", 0.0295, 0.0882, 0.8838], ["Ga", 0.9494, 0.7446, 0.383], ["Ga", 0.5595, 0.8211, 0.652], ["Hf", 0.1315, 0.172, 0.0268], ["O", 0.314, 0.8461, 0.8352], ["O", 0.9617, 0.5966, 0.3082], ["O", 0.9183, 0.9201, 0.1488], ["O", 0.1172, 0.3097, 0.1347], ["Hf", 0.3598, 0.2078, 0.8754], ["O", 0.1447, 0.0546, 0.1764], ["O", 0.1014, 0.7751, 0.7732], ["O", 0.4095, 0.6349, 0.894], ["Ga", 0.1177, 0.8053, 0.6061], ["O", 0.8019, 0.1232, 0.8738], ["O", 0.6107, 0.4422, 0.5975], ["O", 0.3336, 0.0852, 0.4788], ["Hf", 0.9245, 0.2359, 0.7823], ["O", 0.9794, 0.3407, 0.9111], ["Ga", 0.9798, 0.3005, 0.2225], ["O", 0.3185, 0.2259, 0.0643], ["O", 0.9539, 0.1397, 0.1109], ["Ga", 0.3237, 0.6416, 0.0419], ["O", 0.4727, 0.951, 0.6774], ["O", 0.6565, 0.1711, 0.2271], ["O", 0.7997, 0.2272, 0.5394], ["Hf", 0.3254, 0.3718, 0.166], ["Hf", 0.5585, 0.065, 0.112], ["Ga", 0.4838, 0.4855, 0.9026], ["Ga", 0.6825, 0.3004, 0.6288], ["O", 0.0354, 0.5129, 0.0411], ["O", 0.2772, 0.4778, 0.0287], ["O", 0.6889, 0.5312, 0.1779], ["Hf", 0.1431, 0.453, 0.9005], ["O", 0.5959, 0.181, 0.7041], ["Hf", 0.2756, 0.094, 0.3078], ["Hf", 0.7375, 0.7019, 0.8747], ["O", 0.1543, 0.9588, 0.6511], ["O", 0.557, 0.2454, 0.4815], ["O", 0.167, 0.293, 0.5411], ["O", 0.112, 0.5356, 0.535], ["O", 0.5637, 0.2272, 0.0428], ["O", 0.1861, 0.652, 0.9367], ["O", 0.6059, 0.8201, 0.8136], ["O", 0.6103, 0.0272, 0.4749], ["Hf", 0.0117, 0.6997, 0.9431], ["Ga", 0.6823, 0.8884, 0.4116], ["O", 0.4542, 0.6704, 0.1467], ["O", 0.7355, 0.3516, 0.9959], ["O", 0.7918, 0.7554, 0.3283], ["O", 0.2754, 0.7781, 0.1212], ["O", 0.6241, 0.5709, 0.9139], ["Hf", 0.1323, 0.8644, 0.1697], ["O", 0.8326, 0.5456, 0.5017], ["Ga", 0.5862, 0.6068, 0.0811], ["O", 0.2622, 0.9088, 0.2967], ["Hf", 0.4686, 0.9148, 0.8805], ["O", 0.0438, 0.7152, 0.1269], ["O", 0.8567, 0.6013, 0.9616], ["Hf", 0.6413, 0.349, 0.1549], ["O", 0.0357, 0.872, 0.331], ["O", 0.2637, 0.0569, 0.9261], ["O", 0.0314, 0.3714, 0.3685], ["O", 0.6847, 0.7422, 0.0545], ["O", 0.4287, 0.0488, 0.2335], ["Hf", 0.8929, 0.0047, 0.9839], ["O", 0.9539, 0.3736, 0.6431], ["O", 0.4795, 0.9059, 0.054], ["Hf", 0.6506, 0.2307, 0.8801], ["O", 0.1956, 0.2791, 0.8811], ["Hf", 0.9797, 0.2581, 0.5006], ["O", 0.7897, 0.6358, 0.7147], ["O", 0.0916, 0.1052, 0.4163], ["O", 0.4329, 0.7624, 0.3887], ["O", 0.866, 0.4057, 0.1781], ["O", 0.0175, 0.1541, 0.6491], ["Hf", 0.159, 0.9437, 0.838], ["Hf", 0.5324, 0.4173, 0.4229], ["Hf", 0.2713, 0.6671, 0.7771], ["Ga", 0.0734, 0.5652, 0.1908], ["O", 0.8044, 0.9964, 0.3576], ["Ga", 0.8766, 0.4419, 0.008], ["O", 0.6041, 0.8893, 0.2604], ["O", 0.486, 0.336, 0.8428], ["O", 0.4996, 0.4495, 0.0649], ["O", 0.7648, 0.3223, 0.7692], ["O", 0.0242, 0.5618, 0.8019], ["O", 0.2584, 0.4957, 0.7707], ["Hf", 0.7522, 0.8472, 0.1698], ["Hf", 0.4166, 0.8375, 0.2325], ["O", 0.2109, 0.5072, 0.2578], ["O", 0.8939, 0.2006, 0.3352], ["Hf", 0.71, 0.1637, 0.3927], ["O", 0.6798, 0.796, 0.5454], ["O", 0.5097, 0.0857, 0.8997]]}, "structure_after_r2scan": {"lattice_angstrom": [[11.274, -0.048, 0.117], [-0.048, 11.361, -0.141], [0.117, -0.141, 11.269]], "sites_fractional": [["O", 0.4933, 0.6707, 0.6289], ["O", 0.7226, 0.9927, 0.0654], ["O", 0.332, 0.1563, 0.6995], ["Hf", 0.6776, 0.6061, 0.5798], ["O", 0.0844, 0.8836, 0.9849], ["Hf", 0.1909, 0.1262, 0.5875], ["Hf", 0.9675, 0.0411, 0.2838], ["O", 0.2615, 0.7228, 0.5955], ["Hf", 0.4826, 0.1015, 0.5851], ["O", 0.8711, 0.832, 0.9125], ["O", 0.3712, 0.5013, 0.4626], ["O", 0.4846, 0.3666, 0.2632], ["O", 0.6234, 0.5703, 0.4102], ["O", 0.2737, 0.2801, 0.3139], ["O", 0.7037, 0.3635, 0.3479], ["Hf", 0.7916, 0.524, 0.3235], ["Ga", 0.3856, 0.6645, 0.4987], ["Hf", 0.9649, 0.5504, 0.6338], ["O", 0.9846, 0.7401, 0.5432], ["Hf", 0.197, 0.4278, 0.4276], ["O", 0.033, 0.084, 0.8841], ["Ga", 0.9499, 0.7467, 0.3838], ["Ga", 0.5571, 0.8215, 0.6558], ["Hf", 0.1334, 0.1715, 0.0271], ["O", 0.3155, 0.8412, 0.8341], ["O", 0.9621, 0.5974, 0.3083], ["O", 0.9221, 0.9206, 0.1464], ["O", 0.116, 0.3116, 0.1331], ["Hf", 0.3615, 0.2069, 0.8744], ["O", 0.1455, 0.0556, 0.1751], ["O", 0.1032, 0.7721, 0.7711], ["O", 0.4099, 0.6294, 0.889], ["Ga", 0.1183, 0.8037, 0.6055], ["O", 0.8023, 0.1249, 0.876], ["O", 0.6086, 0.4423, 0.602], ["O", 0.3322, 0.0871, 0.477], ["Hf", 0.9213, 0.2365, 0.7811], ["O", 0.9789, 0.3421, 0.9074], ["Ga", 0.9765, 0.3, 0.2208], ["O", 0.3194, 0.2273, 0.0624], ["O", 0.9547, 0.1403, 0.1105], ["Ga", 0.3235, 0.6415, 0.0372], ["O", 0.4733, 0.9532, 0.6802], ["O", 0.661, 0.1725, 0.2257], ["O", 0.797, 0.2275, 0.5384], ["Hf", 0.3284, 0.3754, 0.1637], ["Hf", 0.5605, 0.0676, 0.1112], ["Ga", 0.4851, 0.4844, 0.9066], ["Ga", 0.6788, 0.3013, 0.6303], ["O", 0.0345, 0.5133, 0.0401], ["O", 0.2783, 0.4769, 0.0247], ["O", 0.6884, 0.5323, 0.1821], ["Hf", 0.1444, 0.4515, 0.8965], ["O", 0.5928, 0.181, 0.704], ["Hf", 0.2763, 0.0972, 0.3065], ["Hf", 0.7373, 0.7036, 0.8792], ["O", 0.1541, 0.9592, 0.6503], ["O", 0.555, 0.2434, 0.4824], ["O", 0.1666, 0.2934, 0.5401], ["O", 0.1095, 0.5363, 0.535], ["O", 0.565, 0.2287, 0.0459], ["O", 0.1871, 0.6477, 0.9318], ["O", 0.6038, 0.8185, 0.8167], ["O", 0.6099, 0.0256, 0.4755], ["Hf", 0.0136, 0.6986, 0.9428], ["Ga", 0.6811, 0.8855, 0.4139], ["O", 0.4522, 0.6709, 0.1449], ["O", 0.7355, 0.3548, 0.9956], ["O", 0.7923, 0.7561, 0.3294], ["O", 0.278, 0.7803, 0.1147], ["O", 0.6247, 0.5714, 0.9189], ["Hf", 0.134, 0.8654, 0.1658], ["O", 0.8305, 0.5454, 0.5035], ["Ga", 0.5881, 0.606, 0.0862], ["O", 0.2636, 0.9122, 0.292], ["Hf", 0.4659, 0.9167, 0.8826], ["O", 0.0478, 0.714, 0.1274], ["O", 0.856, 0.6034, 0.9634], ["Hf", 0.6438, 0.3492, 0.1581], ["O", 0.0348, 0.8739, 0.3302], ["O", 0.2695, 0.0536, 0.9232], ["O", 0.03, 0.3705, 0.3688], ["O", 0.6853, 0.743, 0.0608], ["O", 0.4319, 0.0557, 0.2349], ["Hf", 0.8924, 0.0058, 0.9834], ["O", 0.952, 0.3743, 0.6422], ["O", 0.4819, 0.9071, 0.0548], ["Hf", 0.6504, 0.2302, 0.8812], ["O", 0.1974, 0.2773, 0.882], ["Hf", 0.9787, 0.2576, 0.4991], ["O", 0.7888, 0.6363, 0.7173], ["O", 0.0903, 0.1064, 0.4155], ["O", 0.4315, 0.7634, 0.3869], ["O", 0.8634, 0.4042, 0.1787], ["O", 0.0145, 0.1547, 0.6472], ["Hf", 0.1619, 0.9405, 0.8362], ["Hf", 0.532, 0.4149, 0.426], ["Hf", 0.2754, 0.6631, 0.7711], ["Ga", 0.0759, 0.5653, 0.1901], ["O", 0.8023, 0.9957, 0.3537], ["Ga", 0.8766, 0.4451, 0.0077], ["O", 0.603, 0.8876, 0.2636], ["O", 0.4875, 0.3349, 0.8459], ["O", 0.4977, 0.4492, 0.0694], ["O", 0.7632, 0.3215, 0.7691], ["O", 0.0229, 0.5606, 0.8023], ["O", 0.2555, 0.4925, 0.762], ["Hf", 0.7547, 0.8502, 0.1736], ["Hf", 0.4177, 0.8365, 0.2312], ["O", 0.2119, 0.5082, 0.2576], ["O", 0.893, 0.1994, 0.3341], ["Hf", 0.7085, 0.1621, 0.3918], ["O", 0.6778, 0.7952, 0.5475], ["O", 0.513, 0.0861, 0.9023]]}, "run_times": ["r²SCAN and HSE06 on the channel's crystal in our DFT code (8 atoms): 8 s on 16 vCPUs (Intel Xeon).", "melt, quench and vibrations of the glass with PET-MAD, 6 runs (114 atoms): 1,248 to 3,515 s each on 4 vCPUs (AMD EPYC, Intel Xeon).", "r²SCAN relaxation of the glass in our DFT code, 6 runs (114 atoms): 141 to 385 s each on 16 vCPUs (AMD EPYC).", "levels of the glass in our DFT code, once with HSE06 and twice with dielectric-dependent PBE0, 6 runs (114 atoms): 635 to 1,113 s each on 16 vCPUs (AMD EPYC, Intel Xeon).", "melt and quench of the insulator on the channel with PET-MAD, 10 runs (277 atoms): 1,128 to 1,745 s each on 16 vCPUs (AMD EPYC).", "r²SCAN relaxation of the stack in our DFT code, 10 runs (373 atoms): 254 to 435 s each on 16 vCPUs (Intel Xeon)."]}